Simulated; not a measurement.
{"formula": "KAgMnCl4", "space_group": "P2_1/m", "property": "magnetic ground state among collinear orders", "method": {"name": "r²SCAN+U+rVV10 (U = 1.7 eV on Mn)", "program": "dft", "known_error": "On oxides and halides with a U in our tests, it told rightly whether a magnet has a net moment or is an antiferromagnet in 158 of 184, missed measured ordered moments by 0.3 μB on average, and gave an order to 10 of 11 that really have none. Its competing phases and elements may have used any of our builds. Put on one zero, their energies agreed within 0.13 meV per atom in nine of ten, but about one magnetic run in fifty ended in another state."}, "notes": ["The moments are spins alone, and a site's is that within a sphere whose radius is about 0.4 of its atom's shortest bond.", "A label such as Cl2 counts that element's sites, in the structure's order.", "In our tests on five chlorides and bromides, the gap in r²SCAN with a U was up to 1.5 eV too narrow."], "caution": "Some of these results are doubtful; see the notes after them.", "structure": {"cell": {"a": 6.368, "b": 6.907, "c": 8.39, "beta": 104.48}, "sites": [["K", "2e", 0.2274, 0.25, 0.0503], ["Ag", "2e", 0.1937, 0.25, 0.54], ["Mn", "2e", 0.7607, 0.25, 0.6669], ["Cl", "2e", 0.5145, 0.25, 0.4075], ["Cl", "2e", 0.6199, 0.25, 0.8984], ["Cl", "4f", 0.0287, -0.002, 0.7212]], "relaxed_in": "r²SCAN+U+rVV10 (U = 1.7 eV on Mn)", "starting_structure": "a calculated one from the Alexandria database"}, "values": {"magnetic_order": "antiferromagnetic", "kind_of_order_is_decided_in_this_method": true, "net_moment_μB_per_formula_unit": 0.0, "site_moments_μB": {"Mn": [4.29, -4.29], "Cl2": [0.04, -0.04], "Cl3": [0.04, -0.04]}, "list_of_orders": [{"order": "the ground state's order (spins opposed in all of the Mn–Mn pairs at 5.11 Å, all at 5.77 Å, none at 6.37 Å and all at 6.63 Å)", "energy_meV_per_magnetic_atom": -1.9}, {"order": "spins opposed in all of the Mn–Mn pairs at 5.11 Å, all at 5.77 Å, none at 6.37 Å and none at 6.63 Å", "energy_meV_per_magnetic_atom": -1.5}, {"order": "spins opposed in all of the Mn–Mn pairs at 5.11 Å, none at 5.77 Å, all at 6.37 Å and all at 6.63 Å", "energy_meV_per_magnetic_atom": -1.5}, {"order": "spins opposed in half of the Mn–Mn pairs at 5.11 Å, half at 5.77 Å, none at 6.37 Å and half at 6.63 Å", "energy_meV_per_magnetic_atom": -1.3}, {"order": "parallel spins", "energy_meV_per_magnetic_atom": 0}]}, "ground_state": {"method": "r²SCAN+U+rVV10", "program": "dft", "energy_above_hull_meV_per_atom": 81}, "notes_on_the_results": {"notes": ["By their coarse meshes of k-points, the list's energies can be several meV off.", "Spins are opposed in all of the Mn–Mn pairs at 5.11 Å and in all at 5.77 Å. The spins form alternating (010) layers, 3.5 Å apart.", "This is the lowest state found from ten collinear starts. The list's distances and energies, per Mn, are from rougher runs with fewer k-points, on the structure relaxed from parallel spins. With the full k-points, and relaxed only where that promised a gain, this state lies 1.9 meV per Mn below parallel spins. Relaxing this order promised next to no gain, so its structure is the one to which the parallel start relaxed. The list leaves out further states, from −1.3 up."]}}